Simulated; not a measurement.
{"formula": "YCrC2", "space_group": "P6_3/mmc", "property": "plasma frequency and Fermi velocity", "method": {"name": "r²SCAN", "program": "The DFT code and BoltzTraP2 26.3.1", "known_error": "In our tests on 28 metals, its plasma frequencies missed the measured ones by 13% in the median and were mostly too high, most of all in the magnets Fe and FeSn, at 1.7 and 2.6 times the measured."}, "notes": ["BoltzTraP2 interpolated the bands from 189 irreducible k-points. The sums over the Fermi surface are at 300 K, without spin–orbit coupling, averaged over magnetic domains. The plasma frequency is Drude's, unscreened. All electrons are taken to have one mean free path λ, which isn't calculated. Correlations that make electrons heavier are left out.", "These are the figures of the magnetic order that is given, and can change much with that order.", "The remaining notes are on the crystal's structure and ground state.", "r²SCAN puts the magnetic metals Cr, Fe and Co too low in energy beside many of their compounds, so one that has been made can seem unstable, most of all where that element is among its competing phases.", "r²SCAN can give a metal moments that are too large, or that the real one lacks, and can choose the wrong order."], "caution": "The crystal's structure or ground state is in some doubt; see the notes after the results.", "values": {"plasma_frequency_eV": 3.03, "rms_fermi_velocity_1e5_m_per_s": 3.33, "resistivity_times_mean_free_path_1e-16_ohm_m2": 18.5, "lowest_plasma_frequency_eV": 2.44, "highest_plasma_frequency_eV": 3.28, "resistivity_times_mean_free_path_along_best_axis_1e-16_ohm_m2": 15.4, "resistivity_times_mean_free_path_along_worst_axis_1e-16_ohm_m2": 30.4}, "structure": {"cell": {"a": 3.401, "c": 9.581}, "sites": [["Y", "2a", 0, 0, 0], ["Cr", "2c", "1/3", "2/3", 0.25], ["C", "4f", "1/3", "2/3", 0.6725]], "relaxed_in": "r²SCAN", "starting_structure": "a calculated one from the Open Quantum Materials Database"}, "ground_state": {"method": "r²SCAN", "program": "dft", "energy_above_hull_meV_per_atom": 46, "magnetic_order": "antiferromagnetic"}, "notes_on_the_results": {"notes": ["The plasma frequency is 3.28 eV in the ab plane and 2.44 along c, with a root mean square of 3.03. On their own k-mesh, these sums have 0.38 states per eV and atom at the Fermi level.", "The resistivity times λ is 15.4 × 10⁻¹⁶ Ω m² in the ab plane and 30.4 along c, with a harmonic mean of 18.5.", "The remaining notes are on the crystal's structure and ground state.", "In its magnetic order, a distortion shifts atoms by up to 0.02 Å, which is averaged out in the structure that is given."]}, "run_times": {"this_property": ["r²SCAN single point with band energies, 3 runs (16 atoms, 480 k-points, spin-polarised): from 17 s (bands at 80 k-points) to 31 s (bands at 320 k-points) on 16 vCPUs (AMD EPYC), summing to 68 s.", "BoltzTraP2, band interpolation and Boltzmann transport, 2 runs (16 atoms, 16 bands): 4 s (80 irreducible k-points) and 5 s (189 irreducible k-points) on 4 vCPUs (AMD EPYC).", "Together these used 19 vCPU-minutes."]}}